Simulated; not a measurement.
{"formula": "YBiRuO6", "space_group": "P-31c", "property": "magnetocrystalline anisotropy and orbital moments", "method": {"name": "r²SCAN with spin–orbit coupling, by second variation with a local stand-in for r²SCAN's exchange–correlation kernel in the spins' response", "program": "dft", "known_error": "On 20 ferromagnetic metals in our tests, given their measured structures and orders, it had the measured easy direction for 15 and the anisotropy constant within a factor of two for 10, but another order can reverse its sign."}, "notes": ["These values belong to the calculated collinear order, which may well not be the real one, and another order would have others.", "The finest k-mesh has 1,568 points, with 136 empty bands and a smearing of 0.1 eV.", "The remaining notes are on the crystal's structure and ground state.", "Without a U, r²SCAN can turn an insulating oxide or halide with moments into a metal.", "The magnetic orders were compared without spin–orbit coupling, which is strong on Ru, and can change which is lowest.", "r²SCAN can give a metal moments that are too large, or that the real one lacks, and can choose the wrong order."], "values": {"anisotropy_constant_MJ_per_m3": null}, "structure": {"cell": {"a": 5.486, "c": 9.245}, "sites": [["Y", "2c", "1/3", "2/3", 0.25], ["Bi", "2b", 0, 0, 0], ["Ru", "2d", "2/3", "1/3", 0.25], ["O", "12i", 0.0405, 0.3738, 0.6322]], "relaxed_in": "r²SCAN", "starting_structure": "a calculated one from the Alexandria database"}, "ground_state": {"method": "r²SCAN", "program": "dft", "energy_above_hull_meV_per_atom": 112, "magnetic_order": "ferromagnetic"}, "notes_on_the_results": {"notes": ["None of the figures below is given as a value, since it is an oxide or a halide that comes out as a metal, which is often false and then spoils the anisotropy.", "Spin–orbit coupling is added to the collinear state by second variation. In r²SCAN the spin moments within atomic spheres are Ru 1.27, O 0.06 μB. The net spin moment gives μ₀M = 0.20 T.", "The spins come out lying in the plane at right angles to c. Along c they cost 1.11 meV per magnetic atom more, so K = −1.47 MJ/m³, to within about 0.10 from the k-points and their smearing.", "Orbital moments within atomic spheres, in second variation, with the spins along c and then along [1 −1 0], and positive where parallel to the atom's spin: Bi 0.003 and 0.003; Ru −0.030 and −0.047 μB."]}, "run_times": {"this_property": ["r²SCAN single point with force-theorem magnetic anisotropy, 2 runs (18 atoms, 196 k-points, spin-polarised): 33 s and 1.9 min (1,568-point k-mesh for the non-self-consistent bands) on 16 vCPUs (AMD EPYC).", "pymatgen, Ewald sums of magnetic dipoles: 2 s on 4 vCPUs (AMD EPYC).", "Together these used 39 vCPU-minutes."]}}